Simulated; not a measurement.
{"formula": "BeN6O14", "space_group": "Fdd2", "property": "refractive index and optical absorption", "method": {"name": "r²SCAN+rVV10 by independent particles, moved to HSE06's gap, without excitons, local fields, phonons or spin–orbit coupling", "program": "dft", "known_error": "In our tests on three crystals of molecules or rare-gas atoms the refractive index was 6 to 9% too high, partly because their relaxed cells are denser than the measured ones."}, "notes": ["The onsets rest on HSE06's gap, which is too narrow in such crystals, and leave out excitons, which lower a real edge and so take back much of that error, or reverse it. In our two tests, that gap lay 0.3 and 0.4 eV above the measured edge of absorption."], "caution": "The crystal's structure or ground state is in some doubt; see the notes after the results.", "values": {"refractive_index_at_long_wavelengths": 1.78, "electronic_permittivity": 3.19, "refractive_index_at_589_nm": 1.86, "refractive_index_at_589_nm_by_polarisation": {"along a": 1.9, "along b": 1.82, "along c": 1.86}, "birefringence_at_long_wavelengths": 0.064, "birefringence_at_589_nm": 0.076, "abbe_number": 12, "onset_of_direct_absorption_at_1_per_μm_eV": 3.19, "onset_above_band_gap_eV": 0.02, "onset_of_direct_absorption_at_10_per_μm_eV": 3.22, "direct_absorption_at_589_nm_per_μm": 0, "efficiency_of_an_ideal_solar_cell_0.5_μm_thick_by_direct_absorption_percent": 2.5}, "structure": {"cell": {"a": 13.255, "b": 23.803, "c": 6.054}, "sites": [["Be", "8a", 0, 0, -0.0058], ["N", "16b", 0.0111, 0.1787, 0.6482], ["N", "16b", 0.1006, 0.4414, 0.2096], ["N", "16b", 0.0979, 0.0569, 0.274], ["O", "16b", 0.0138, 0.0724, 0.334], ["O", "16b", 0.0315, 0.4429, 0.3557], ["O", "16b", 0.0424, 0.1761, 0.483], ["O", "16b", 0.0729, 0.3247, 0.5986], ["O", "16b", 0.1031, 0.0182, 0.1189], ["O", "16b", 0.1119, 0.2351, 0.8873], ["O", "16b", 0.1227, 0.1443, 0.8923]], "relaxed_in": "r²SCAN+rVV10", "starting_structure": "a calculated one from the Open Quantum Materials Database"}, "ground_state": {"method": "r²SCAN+rVV10", "program": "dft", "energy_above_hull_meV_per_atom": 31, "magnetic_order": "none"}, "notes_on_the_results": {"notes": ["Every transition is moved up by 1.42 eV, which makes the least direct gap 3.19 eV, as in HSE06. That is also its band gap, to within 0.02 eV.", "The transition across r²SCAN+rVV10's least direct gap, at Γ, is weak: its Kane energy 2|p|²/m is 0.03 eV, as a mean over polarisations (0.01 along a, 0.01 along b and 0.05 along c). Several states lie at each end, and the Kane energy is summed over those at one end. No transition at that point up to 3.0 eV higher has a mean Kane energy of 1 eV. But absorption is strong just above that gap, so the transition across the least direct gap doesn't describe the edge.", "Up to 10 eV, the mean ε₂, smoothed by 0.1 eV, has 5 peaks, of which the lowest in energy and the most prominent are 1.2 at 3.3 eV, 3.8 at 4.1 eV, 2.1 at 5.5 eV and 9.9 at 7.2 eV.", "Sunlight (AM1.5G) offers 1.1 mA/cm² above the band gap of 3.17 eV, of which a film 500 nm thick on a mirror, with no reflection at its front, absorbs 1.0. With only the radiative loss of a perfect absorber with that gap, a film's efficiency would be 2.5%.", "The remaining notes are on the crystal's structure and ground state.", "In our tests on crystals of molecules, so narrow a gap in r²SCAN+rVV10 was typically 25 to 40% narrower than HSE06's, which may itself be too narrow."]}, "run_times": {"this_property": ["HSE06 single point with band energies (42 atoms, 24 k-points, bands at 1 k-point): 37 s on 16 vCPUs (AMD EPYC).", "r²SCAN+rVV10 single point with independent-particle optics (42 atoms, 48 k-points, 24-point k-mesh for the optics, 226 bands, k·p interpolation between the k-points): 28 s on 16 vCPUs (AMD EPYC).", "r²SCAN+rVV10 single point with independent-particle optics (42 atoms, 48 k-points, 1 k-point for the optics, 57 empty bands): 38 s on 16 vCPUs (AMD EPYC).", "Together these used 27 vCPU-minutes."]}}